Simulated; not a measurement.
{"formula": "C16H17CuNO4S", "space_group": "P-1", "property": "Bader charges", "method": {"name": "r²SCAN+rVV10, with Bader's analysis of the density", "program": "our DFT code", "known_error": "In our tests on over 100 crystals, our DFT code's and VASP's mean charges of an element differed by 0.01 e in the median, and by about 0.3 e at most, in perchlorates, where our DFT code's match a calculation with all the electrons."}, "notes": ["Sites are numbered by element in the order of the structure's list, and are given only where an element's atoms differ by 0.05 e or more.", "A Bader charge is not an oxidation state: in a salt it's usually smaller, and in an alloy it also counts how the atoms share the space.", "Our own script averages the atoms' charges, and gives any maximum of the density on a bond between two like atoms of a non-metal or metalloid to those atoms.", "The remaining notes are on the crystal's structure and ground state.", "r²SCAN binds monovalent Cu in oxides too weakly against divalent Cu and the metal, by about 0.1 eV for each Cu atom in our test against measurement. So it makes Cu₂O unstable against CuO and Cu, though the real one is stable.", "Without a U, the gap in r²SCAN+rVV10 of a compound with moments on an open d shell can be several times too narrow.", "r²SCAN+rVV10 can choose the wrong magnetic order, or give one to a crystal that really has none."], "structure": {"cell": {"a": 7.66, "b": 7.861, "c": 13.623, "alpha": 102.06, "beta": 102.66, "gamma": 92.96}, "sites": [["N", "2i", 0.145, 0.224, 0.3246], ["H", "2i", 0.0115, 0.0603, 0.9035], ["H", "2i", 0.0033, 0.6525, 0.5779], ["H", "2i", 0.0772, 0.86, 0.4044], ["H", "2i", 0.1401, 0.2532, 0.0639], ["H", "2i", 0.1376, 0.4722, 0.2245], ["H", "2i", 0.2708, 0.2354, 0.7147], ["H", "2i", 0.2864, 0.9972, 0.4381], ["H", "2i", 0.1648, 0.4296, 0.7303], ["H", "2i", 0.2216, 0.7811, 0.2401], ["H", "2i", 0.2443, 0.3495, 0.9227], ["H", "2i", 0.1769, 0.9722, 0.5343], ["H", "2i", 0.3038, 0.0006, 0.8575], ["H", "2i", 0.2993, 0.7926, 0.6897], ["H", "2i", 0.3314, 0.6627, 0.9377], ["H", "2i", 0.3898, 0.4292, 0.8024], ["H", "2i", 0.4064, 0.0254, 0.2742], ["H", "2i", 0.398, 0.2116, 0.223], ["Cu", "2i", 0.3775, 0.3936, 0.4337], ["C", "2i", 0.0155, 0.9719, 0.8317], ["C", "2i", 0.0119, 0.7446, 0.6507], ["C", "2i", 0.1438, 0.111, 0.2355], ["C", "2i", 0.1763, 0.8228, 0.7134], ["C", "2i", 0.1777, 0.9382, 0.8059], ["C", "2i", 0.1822, 0.3901, 0.0717], ["C", "2i", 0.178, 0.5123, 0.1607], ["C", "2i", 0.2036, 0.9033, 0.4617], ["C", "2i", 0.227, 0.6885, 0.1701], ["C", "2i", 0.2393, 0.4444, 0.9921], ["C", "2i", 0.2941, 0.3776, 0.7288], ["C", "2i", 0.28, 0.7434, 0.089], ["C", "2i", 0.2882, 0.62, 1.0002], ["C", "2i", 0.3086, 0.7517, 0.4791], ["C", "2i", 0.3269, 0.0834, 0.2149], ["C", "2i", 0.3632, 0.4267, 0.6421], ["O", "2i", 0.2425, 0.6005, 0.4274], ["O", "2i", 0.2822, 0.3517, 0.5511], ["O", "2i", 0.4584, 0.7873, 0.5447], ["O", "2i", 0.4977, 0.5404, 0.6668], ["S", "2i", 0.3347, 0.9636, 0.0885]], "relaxed_in": "r²SCAN+rVV10", "starting_structure": "a measured one from the Crystallography Open Database"}, "values": {"mean_charges_e": {"N": -1.32, "H": 0.07, "Cu": 1.18, "C": 0.24, "O": -1.22, "S": 0.07}, "charges_of_unlike_sites_e": {"H1": 0.08, "H2": 0.1, "H3": 0.04, "H4": 0.04, "H5": 0.07, "H6": 0.04, "H7": 0.09, "H8": 0.06, "H9": 0.04, "H10": 0.04, "H11": 0.05, "H12": 0.09, "H13": 0.09, "H14": 0.05, "H15": 0.05, "H16": 0.09, "H17": 0.13, "C1": -0.03, "C2": 0.53, "C3": 0.54, "C4": -0.04, "C5": -0.05, "C6": -0.03, "C7": -0.02, "C8": -0.04, "C9": -0.02, "C10": -0.03, "C11": -0.04, "C12": -0.2, "C13": -0.02, "C14": 1.67, "C15": -0.13, "C16": 1.69}, "mean_basin_volumes_Å3": {"N": 12.6, "H": 6.6, "Cu": 9.2, "C": 10.1, "O": 15.3, "S": 25.7}}, "ground_state": {"method": "r²SCAN+rVV10", "program": "our DFT code", "energy_above_hull_meV_per_atom": 182, "magnetic_order": "antiferromagnetic"}, "notes_on_the_results": {"notes": ["The remaining notes are on the crystal's structure and ground state.", "Its volume ends 5% smaller than in the measured structure from which it began. The calculation leaves out thermal and zero-point expansion."]}, "run_times": {"this_property": ["Our DFT code, r²SCAN+rVV10 single point with Bader charges (80 atoms, 64 k-points, spin-polarised): 4.7 min on 16 vCPUs (Intel Xeon)."]}}